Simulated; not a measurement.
{"formula": "MoSBr", "space_group": "F-43m", "property": "band gap", "method": {"name": "HSE06, without phonons or spin–orbit coupling, but for the values that name the coupling", "program": "dft", "known_error": "We have no test on such crystals, and in our tests on other compounds of early transition metals HSE06 was usually wider than the measured gap, mostly an edge of absorption, by 0.4 to 1.0 eV."}, "notes": ["HSE06's band edges were sought on its k-mesh, at points where the ground state's bands lie at or near their edges, and where its own levels pointed to a narrower gap. So a place that symmetry doesn't fix is usually taken from those bands, and is only rough.", "Coordinates of k are in the reciprocal axes of the conventional cell."], "values": {"band_gap_eV": 1.79, "gap_type": "indirect, but nearly direct", "valence_top_at": "near k = (0.67, 0.56, 0)", "conduction_bottom_at": "X", "least_direct_gap_eV": 1.81, "least_direct_gap_at": "X", "band_gap_with_spin_orbit_eV": 1.74}, "structure": {"cell": {"a": 10.027}, "sites": [["Mo", "16e", 0.0976, 0.0976, 0.0976], ["S", "16e", 0.8689, 0.8689, 0.8689], ["Br", "16e", 0.3718, 0.3718, 0.3718]], "relaxed_in": "r²SCAN", "starting_structure": "a calculated one from the Materials Project"}, "ground_state": {"method": "r²SCAN", "program": "dft", "energy_above_hull_meV_per_atom": 0, "band_gap_eV": 1.08, "magnetic_order": "none"}, "notes_on_the_results": {"notes": ["The gap with spin–orbit coupling is HSE06's, less the 0.05 eV that the coupling takes from the gap in r²SCAN on this structure."]}, "run_times": {"this_property": ["HSE06 single point with band energies (12 atoms, 4×4×4 k-mesh, bands at 1 k-point): 37 s on 16 vCPUs (AMD EPYC).", "r²SCAN+SOC single point with band energies (12 atoms, 4×4×4 k-mesh, with a search for the band edges over many further k-points): 18 s on 16 vCPUs (AMD EPYC).", "Together these used 15 vCPU-minutes.", "Of these, the runs added for a study of the band edges with spin–orbit coupling (methods run: r²SCAN+SOC) used 4.8 vCPU-minutes.", "A calculation may also rest on runs that weren't added for it."]}}